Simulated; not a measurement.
{"step": "Ru(Me-amd)2(CO)2* → Ru(Me-amd)2(CO)* + CO*", "covered_by": "CH3*, 8 in the cell, or 5.0 a nm²", "abbreviations": {"Me-amd": "N,N'-dimethylacetamidinate, C4H9N2"}, "face": "Ru(0001)", "about": "Part of a network of reactions for the thermal atomic layer deposition of Ru on itself. The slab was cut from the crystal at rev-vdW-DF2's lattice (a = 2.711, c = 4.276 Å), and is 6.4 Å thick, with its lowest 50% of atoms held. In rev-vdW-DF2's tests of this slab with Cl, CO and an adatom, a finer k-mesh than the energies' moved an energy of adsorption by up to 0.01 eV (0.5%), a wider cell (where the site was the same) by 0.01 eV (0.6%), and more held layers by 0.07 eV (3.3%), where the percentages are of those energies' mean size.", "method": "Plane-wave PAW DFT in our DFT code. rev-vdW-DF2 made the structures and vibrations, from starts that learned potentials proposed, and r²SCAN+rVV10, optB88-vdW and RPBE are single points on those structures. optB88-vdW is close kin to rev-vdW-DF2, so their agreement shows little. RPBE has no dispersion, so it binds large fragments too weakly, to the slab and to each other. A star marks what is adsorbed. Energies are electronic, with no zero-point energy unless they say so. PET-MAD ran with D3 dispersion. The slab is Ru100, with its lowest 50 atoms held, in a cell of 1.59 nm² by 27.5 Å, with a dipole correction. Its k-mesh is 2×2 shifted for structures and 3×3 shifted for energies, which are extrapolated from a Gaussian smearing of 0.2 eV. Each energy had a search for lower electronic states. rev-vdW-DF2's also tested for a magnet, and the other methods have spin only where it found one. In a bond or a structure the slab's atoms are marked (s) and the layer's (l), and z is from the slab's highest atom under the layer alone. Atoms count as bonded within 1.22 times the sum of their covalent radii plus 0.1 Å, and hollows of different stacking aren't told apart. Wavenumbers are with the slab held still, so by the reduced mass the stretch of a bond to one of its atoms is too low, by up to about half where that atom is much the lighter. The layer is held still too, so the stretch of a heavy atom's bond to one of its light atoms can be several times too low. The layer's copies are spectators, and whatever the equation names is added to them. Every structure has that same count, which stay whole on the slab but are arranged anew, and its energy is taken against the layer alone, as its own search arranged it, which needn't be the lowest way. What is added can squeeze the spectators into the rest of a small cell, which can cost more than on a wide face at this coverage. Only a metal atom that is added, bare or in a complex, may bond to spectators, and not if one of its ligands is their like. Any other bond to one counts as another species, and so as another step. Whether such a layer would form, or last at a process's temperature, isn't tested here. Each reactant and product is at its lowest found, in a cell of its own with the whole layer. But Ru(Me-amd)2(CO)2* was sought by landing the free molecule, so a lower form may lie behind a barrier. A path may pass through such a form, and the values still count from the given one.", "the_layer_alone_in_rev-vdW-DF2": {"copies_by_their_bonds": {"C to 3 Ru": 8}}, "search": "The learned potential PET-MAD began 18 scans and 40 guesses with the bonds half made, tried tops in 64 further arrangements of the spectators, and refined the lowest. A further search put DFT's top on the clean face among the spectators. DFT tried only the lowest few paths, and a lower one may exist. Moves between sites, of the spectators too, are taken to be faster than the step.", "known_errors": ["Against 15 barriers of small molecules on Ru, Rh, Ir and NiAl, derived from measurements (three are those of functionals that match molecular beams, one of them RPBE), the mean absolute error was 0.41 eV (46% of the mean size) in rev-vdW-DF2, 0.50 (55%) in r²SCAN+rVV10, 0.35 (39%) in optB88-vdW and 0.16 (18%) in RPBE. On average rev-vdW-DF2 put the 7 from the gas 0.56 eV (77%) too low, the 5 splittings on the surface 0.29 eV (31%) too low and the 3 recombinations 0.28 eV (22%) too high. In rev-vdW-DF2, 29 differences between them of over 0.2 eV (0.87 on average) were 58% off, and 86% had the right sign. So rev-vdW-DF2 missed our pass mark (0.2 eV and 25%, with differences under 50% off and 85% right in sign). RPBE met it. Trends between faces are barely tested. No measured case had a halogen, a precursor or a large ligand, or was on Mo or a silicide.", "In all 26 whole reactions that were checked against tabulated enthalpies (of metal halides, carbonyls and RuO₄), all four methods put the way from the gaseous precursor to the film too far uphill, by a mean 1.6 to 1.9 eV a molecule (47% to 57% of the mean size). Their spread doesn't show this error, and how it's shared among the steps is unknown.", "That check is of clean faces. Among spectators only two values were checked, water's binding among O on Ru and CO's barrier to burning among O on Rh (with 0.44 of a layer, against the measured 0.5), and the mean absolute error was 0.18 eV (20% of the mean size) in rev-vdW-DF2, 0.33 (37%) in r²SCAN+rVV10, 0.18 (21%) in optB88-vdW and 0.27 (30%) in RPBE. These are too few for a pass.", "A lower arrangement may exist. A fragment that is no step's reactant has seldom had such a start.", "Of 161 random states and tops on covered faces, a search twice as long from another seed found one lower by over 0.1 eV for 29 (18%), by 1.12 eV at most, and only a higher one for 25. It found one for 1 of the 2 that had none.", "In 14 random cases with no spin in the narrower cells, VASP's r²SCAN+rVV10 gave the saddles' heights over their two ends within 0.008 eV of this program's on average (1.0% of their mean size), and 0.04 eV at worst."], "outcome": "The top is a saddle that was converged on DFT's forces, with a negative curvature along its mode. DFT relaxations from its two sides gave the structures before and after it. Those could stop at 0.05 eV/Å, so either may be a shelf and no true minimum.", "top_above_the_reactants_eV": {"covered": {"rev-vdW-DF2": 0.62, "r²SCAN+rVV10": 0.65, "optB88-vdW": 0.57, "RPBE": 0.51, "range": "0.14 eV, 24% of their mean size (0.08 eV without RPBE)"}, "clean": {"rev-vdW-DF2": 0.25, "r²SCAN+rVV10": 0.33, "optB88-vdW": 0.25, "RPBE": 0.36}}, "top_above_the_free_molecule_eV": {"covered": {"rev-vdW-DF2": -1.52, "r²SCAN+rVV10": -1.98, "optB88-vdW": -1.87, "RPBE": 2.21, "range": "4.19 eV, 221% of their mean size (0.46 eV without RPBE)", "signs": "differ, but only by RPBE's"}, "clean": {"rev-vdW-DF2": -4.47, "r²SCAN+rVV10": -5.19, "optB88-vdW": -4.36, "RPBE": -0.43}}, "rise_of_the_top_from_the_clean_face_eV": {"rev-vdW-DF2": 2.94, "r²SCAN+rVV10": 3.21, "optB88-vdW": 2.49, "RPBE": 2.64, "range": "0.72 eV, 26% of their mean size (0.72 eV without RPBE)", "signs": "agree"}, "rates": {"about": "By transition-state theory, at kT/h over the highest in free energy of the top and the two sides, with no tunnelling, diffusion or count of equivalent paths. Where two fragments meet, a constant is per site, and is to be multiplied by both coverages. The adsorbate's atoms vibrate harmonically on a rigid slab, with imaginary modes and those under 50 cm⁻¹ raised to that, which understates the entropy of what is loosely bound. They leave out the layer's own vibrations and the entropy of its arrangements. The products apart have no energy here, so no rise to them is counted.", "°C": [200, 300, 400], "forward": {"rev-vdW-DF2_zero_point_change_to_the_top_eV": -0.04, "rev-vdW-DF2_prefactor_over_the_top_at_300_°C_per_s": "3.8e+13", "log10_rate_constant_per_s": {"rev-vdW-DF2": [7.3, 8.4, 9.3], "r²SCAN+rVV10": [7.0, 8.2, 9.0], "optB88-vdW": [7.9, 8.9, 9.7], "RPBE": [8.5, 9.4, 10.1], "range": [1.5, 1.2, 1.1], "range_without_RPBE": [0.9, 0.7, 0.7]}}, "from_the_gas": {"about": "Of an ideal gas that is trapped at every collision, and then either leaves or takes this step, on 15 sites a nm². It assumes a free way to where the path begins, which may be a ready hole in the layer, so the real chance may be orders of magnitude lower.", "collisions_per_site_and_s_at_10_Pa": [4500.0, 4100.0, 3700.0], "log10_chance_per_collision_if_the_way_in_is_free": {"rev-vdW-DF2": [0.0, 0.0, -0.1], "r²SCAN+rVV10": [0.0, 0.0, 0.0], "optB88-vdW": [0.0, 0.0, 0.0], "RPBE": [-34.2, -30.1, -27.1], "range": [34.2, 30.1, 27.1], "range_without_RPBE": [0.0, 0.0, 0.1]}}}, "in_rev-vdW-DF2": {"apart": {"Ru(Me-amd)2(CO)2*": "Ru to 3 Ru; N to 1 Ru; C to 3 Ru (×2); O to 1 Ru (×2)"}, "along_the_path": {"before": {"eV_against_the_top_on_the_structures_mesh": -0.32, "parting_Ru1–C34_Å": 2.03, "bonded": "Ru to 3 Ru; N to 1 Ru; C to 3 Ru (×2); O to 1 Ru (×2)"}, "top": {"eV_against_the_top_on_the_structures_mesh": 0.0, "parting_Ru1–C34_Å": 2.51, "bonded": "Ru to 3 Ru; N to 1 Ru; C to 3 Ru; O to 1 Ru; C to 2 Ru"}, "after": {"eV_against_the_top_on_the_structures_mesh": -0.17, "parting_Ru1–C34_Å": 3.11, "bonded": "Ru to 3 Ru; N to 1 Ru; C to 2 Ru; O to 1 Ru; C to 3 Ru"}}, "at_the_top": {"bonds_to_the_slab_Å": {"Ru1–Ru(s)": [2.71, 2.75, 2.98], "N27–Ru(s)": [2.22], "C32–Ru(s)": [2.18, 2.22, 2.22], "O33–Ru(s)": [2.15], "C34–Ru(s)": [1.99, 2.14]}, "own_bonds_Å": {"Ru1–N6": 2.08, "C2–N6": 1.44, "N6–C7": 1.33, "C7–C8": 1.5, "Ru1–N12": 2.17, "C7–N12": 1.33, "N12–C13": 1.45, "Ru1–N21": 2.13, "C17–N21": 1.45, "N21–C22": 1.29, "C22–C23": 1.49, "Ru1–N27": 2.23, "C22–N27": 1.42, "N27–C28": 1.48, "Ru1–C32": 1.98, "C32–O33": 1.26, "Ru1–C34": 2.51, "C34–O35": 1.21}, "bader_charge_e": -0.94, "bader_charges_e": {"Ru1": 0.96, "C2": 0.36, "N6": -1.1, "C7": 1.04, "C8": 0.01, "N12": -1.09, "C13": 0.35, "C17": 0.35, "N21": -1.13, "C22": 0.98, "C23": 0.0, "N27": -0.98, "C28": 0.3, "C32": 0.33, "O33": -1.08, "C34": 0.55, "O35": -1.12}, "work_function_eV": {"the_layer_alone": 3.79, "with_it": 3.44}, "wavenumbers_cm-1": "175i 47 59 64 79 86 97 103 113 121 124 130 137 145 154 173 189 195 208 212 230 242 254 256 262 291 298 315 329 332 339 349 358 361 378 382 390 433 516 545 556 563 569 582 625 782 792 931 936 987 1004 1010 1047 1066 1073 1073 1081 1086 1109 1110 1125 1139 1183 1234 1339 1340 1349 1364 1373 1380 1385 1390 1410 1413 1417 1418 1419 1428 1433 1437 1441 1445 1456 1503 1531 1621 1647 2794 2872 2892 2920 2923 2938 2941 2951 2959 2982 2994 3008 3013 3015 3039 3047 3047 3059", "to_the_nearest_spectators_Å": ["H30–H(l) 1.86", "H16–H(l) 2.11", "H4–H(l) 2.13"], "structure_Å": "Ru1 0.00 0.00 2.37; C2 -2.94 -0.60 3.71; H3 -3.34 -0.66 4.74; H4 -3.32 -1.48 3.15; H5 -3.35 0.30 3.25; N6 -1.51 -0.54 3.70; C7 -0.73 -1.34 4.44; C8 -1.24 -2.32 5.46; H9 -1.53 -3.26 4.95; H10 -2.14 -1.93 5.97; H11 -0.48 -2.55 6.21; N12 0.54 -1.19 4.10; C13 1.51 -2.22 4.41; H14 1.06 -3.22 4.54; H15 2.09 -1.98 5.32; H16 2.23 -2.31 3.59; C17 -0.26 2.38 4.67; H18 -0.43 3.44 4.42; H19 0.33 2.33 5.60; H20 -1.23 1.91 4.83; N21 0.42 1.69 3.59; C22 1.63 1.91 3.22; C23 2.54 2.93 3.83; H24 3.58 2.57 3.88; H25 2.21 3.20 4.83; H26 2.54 3.84 3.21; N27 2.01 0.96 2.23; C28 3.09 0.13 2.78; H29 2.87 -0.17 3.82; H30 4.07 0.63 2.76; H31 3.16 -0.80 2.17; C32 -0.35 -1.77 1.56; O33 -0.38 -2.92 2.07; C34 -1.67 1.69 1.55; O35 -2.16 2.14 2.57; Ru(s) -1.71 -0.89 0.09; Ru(s) -0.37 1.46 0.07; Ru(s) 0.97 -0.89 0.00; Ru(s) 2.30 1.41 0.07; Ru(s) -0.39 -3.30 -0.05; Ru(s) -3.11 1.41 0.00; H(l) 5.21 1.94 2.08; H(l) 2.31 -3.72 2.03; H(l) -5.02 -0.71 2.12"}}, "notes": ["Ru(Me-amd)2(CO)2* is bound differently on the clean face (Ru to 2 Ru; N to 1 Ru (×3); H to 1 Ru; N to 2 Ru; C to 1 Ru), so the two faces' values are of unlike states.", "The two faces' tops are bound in unlike ways, so their difference includes a change of path.", "In RPBE the reactant lies above the free molecule at this structure, so barriers and rates from that state mean little there."], "doubts": ["The barrier to getting through the layer from the gas has no estimate here, and may be what limits this step."], "run_times": ["a search for a fragment's layers with the learned potential PET-MAD (200 atoms): 6,570 s on 16 vCPUs (AMD EPYC).", "anneals by molecular dynamics, and relaxations with a learned potential, and not DFT (132 atoms): 77 s on one shared H100.", "relaxations with a learned potential, and not DFT (132 atoms): 1 s on one shared H100.", "rev-vdW-DF2 relaxation of a slab in our DFT code, 4 runs (132 atoms): 134 to 305 s each on 16 vCPUs (AMD EPYC, Intel Xeon).", "rev-vdW-DF2 single point on a slab in our DFT code, with a search for lower electronic states, 3 runs (132 atoms): 60 to 1,192 s each on 16 vCPUs (AMD EPYC).", "a search for a fragment's poses with the learned potential PET-MAD (135 atoms): 962 s on 16 vCPUs (AMD EPYC).", "a search for a step's saddles with the learned potential PET-MAD, 3 runs (135 to 167 atoms): 695 to 3,197 s each on 16 vCPUs (AMD EPYC).", "a search for a fragment's poses among spectators with the learned potential PET-MAD (167 atoms): 2,745 s on 16 vCPUs (AMD EPYC).", "rev-vdW-DF2 search for a saddle and its ends in our DFT code, with the learned potential PET-MAD choosing the steps (167 atoms): 2,973 s on 16 vCPUs (Intel Xeon).", "r²SCAN+rVV10 single point on a slab in our DFT code, with a search for lower electronic states, 2 runs (132 to 167 atoms): 427 to 1,430 s each on 16 vCPUs (AMD EPYC, Intel Xeon).", "optB88-vdW single point on a slab in our DFT code, with a search for lower electronic states, 2 runs (132 to 167 atoms): 161 to 233 s each on 16 vCPUs (AMD EPYC, Intel Xeon).", "RPBE single point on a slab in our DFT code, with a search for lower electronic states, 2 runs (132 to 167 atoms): 101 to 235 s each on 16 vCPUs (AMD EPYC, Intel Xeon).", "a run of our DFT code that needed more memory (167 atoms): 752 s on 16 vCPUs (Intel Xeon).", "rev-vdW-DF2 single point on a slab in our DFT code, with a search for lower electronic states (167 atoms): 451 s on 32 vCPUs (AMD EPYC).", "rev-vdW-DF2 force constants of an adsorbate by finite differences in our DFT code, 6 runs (167 atoms): 1,468 to 4,585 s each on 16 vCPUs (AMD EPYC, Intel Xeon)."]}